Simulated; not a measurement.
{"formula": "SrAlSiH", "space_group": "P3m1", "property": "refractive index and optical absorption", "method": {"name": "r²SCAN by independent particles, moved to HSE06's gap, without excitons, local fields, phonons or spin–orbit coupling", "program": "dft", "known_error": "In our tests on 54 crystals with direct gaps over 1.2 eV, it missed the refractive index measured below the gap by 3% on average, while Abbe numbers were about a quarter too high, and absorption near the edge was often only half the measured."}, "notes": ["The onsets share the error of HSE06's gap. In our tests on 150 semiconductors to which it gave 1 to 4 eV, HSE06 missed the measured gap by 0.3 eV on average, and was up to about 1 eV too narrow in ionic ones."], "caution": "Some of these results are doubtful; see the notes after them.", "structure": {"cell": {"a": 4.217, "c": 4.973}, "sites": [["Sr", "1a", 0, 0, 0], ["Al", "1b", "1/3", "2/3", 0.459], ["Si", "1c", "2/3", "1/3", 0.5534], ["H", "1b", "1/3", "2/3", 0.1099]], "relaxed_in": "r²SCAN", "starting_structure": "a calculated one from the Materials Project"}, "values": {"refractive_index_at_long_wavelengths": 3.32, "electronic_permittivity": 11.0, "refractive_index_at_589_nm": 4.15, "refractive_index_at_589_nm_by_polarisation": {"across c": 4.31, "along c": 3.82}, "birefringence_at_long_wavelengths": 0.292, "birefringence_at_589_nm": 0.49, "abbe_number": null, "onset_of_direct_absorption_at_1_per_μm_eV": 1.73, "onset_above_band_gap_eV": 0.58, "onset_of_direct_absorption_at_10_per_μm_eV": 2.11, "direct_absorption_at_589_nm_per_μm": 10, "efficiency_of_an_ideal_solar_cell_0.5_μm_thick_by_direct_absorption_percent": 16.5}, "measured": ["The measured optical gap is 0.63 eV, at an unstated temperature, by optical absorption, taken here to be of the form with space group P3m1 (quoted by Brehm, arXiv:1711.04647, 2017).", "A measured optical gap includes the effect of vibrations, which usually narrow it, by as much as 1 eV in the widest gaps. The exciton's binding lowers it too, and only some calculations include that. It can lie above a calculated one where the gap is indirect or forbidden, or where it is read from a Tauc plot, which depends on the kind of transition that is assumed."], "ground_state": {"method": "r²SCAN", "program": "dft", "energy_above_hull_meV_per_atom": 0, "magnetic_order": "none"}, "notes_on_the_results": {"notes": ["Every transition is moved up by 0.23 eV, which makes the least direct gap 1.73 eV, as in HSE06. The band gap in HSE06 is 1.14 eV, and without phonons nothing is absorbed between the two.", "The transition across r²SCAN's least direct gap, at M, is allowed: its Kane energy 2|p|²/m is 1.40 eV, as a mean over polarisations (0.98 across c and 2.3 along c).", "Up to 9 eV, the mean ε₂, smoothed, has a peak of 24 at 3.3 eV.", "Light of 589 nm lies above the direct gap, so the index there is the real part of a complex one, which we haven't tested and which can change fast with the wavelength. The mean index rises by 0.3977 from 656 to 486 nm, for an Abbe number of 7.9, which doesn't count, since the crystal absorbs at or near those wavelengths.", "Sunlight (AM1.5G) offers 42.9 mA/cm² above the band gap of 1.14 eV, of which a film 500 nm thick on a mirror, with no reflection at its front, absorbs 21.7 by direct transitions. With only the radiative loss of a perfect absorber with that gap, a film's efficiency would be 16.5%. With so indirect a gap a real film also absorbs with a phonon's help, as silicon does, and could be far more efficient.", "The remaining notes are on the crystal's structure and ground state.", "At its size, the gap in r²SCAN is typically 20 to 40% too narrow, by our tests, and can be under half the real one."]}, "run_times": {"this_property": ["HSE06 single point with band energies (4 atoms, 243 k-points, bands at 2 k-points): 10 s on 16 vCPUs (AMD EPYC).", "r²SCAN single point with independent-particle optics, 2 runs (4 atoms, 525 k-points): 7 s (1 k-point for the optics, 12 empty bands) and 33 s (21 empty bands) on 4 vCPUs (AMD EPYC).", "Together these used 5.3 vCPU-minutes."]}}